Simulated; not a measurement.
{"formula": "KC2N3", "space_group": "P2_1/c", "property": "effective masses", "method": {"name": "r²SCAN without spin–orbit coupling or phonons, as the bare bands' conductivity masses, averaged over each edge's carriers at 300 K", "program": "The DFT code and BoltzTraP2 26.3.1"}, "notes": ["A carrier's mass is the harmonic mean over directions.", "The distance to the next band is the least at one k-point, among the states within 0.1 eV of the edge.", "A density-of-states mass gives the effective density of states at 300 K, and can lie under the conductivity mass where a band isn't parabolic.", "Values are capped at 50 mₑ. A heavier mass is only rough, and the interpolation's noise can make it far too light.", "Coordinates of k are in the reciprocal axes of the conventional cell.", "The remaining notes are on the crystal's structure and ground state.", "The gap in r²SCAN is typically 20 to 30% too narrow, by our tests."], "caution": "Some of these results are doubtful; see the notes after them.", "values": {"electron_mass_mₑ": 19, "electron_masses_by_direction_mₑ": {"at 2° from the normal to the bc plane": 9.0, "at 2° from c": 30, "along b": "over 50"}, "electron_density_of_states_mass_mₑ": 9.2, "effective_density_of_conduction_states_at_300_K_per_cm3": 7e+20, "conduction_bottom_at": "zone-boundary point k = (0.5, 0, 0)", "distance_to_the_next_conduction_band_eV": 0.0, "hole_mass_mₑ": 18, "hole_masses_by_direction_mₑ": {"along a": 6.4, "normal to the ab plane": "over 50", "along b": "over 50"}, "hole_density_of_states_mass_mₑ": 11, "effective_density_of_valence_states_at_300_K_per_cm3": 9.2e+20, "valence_top_at": "Γ", "distance_to_the_next_valence_band_eV": 0.0}, "structure": {"cell": {"a": 3.743, "b": 11.939, "c": 24.527, "beta": 94.93}, "sites": [["K", "4e", 0.0807, 0.1501, 0.0146], ["K", "4e", 0.1332, 0.5882, 0.0992], ["K", "4e", 0.3879, 0.0008, 0.2442], ["C", "4e", 0.0341, 0.7193, 0.7932], ["C", "4e", 0.2206, 0.2438, 0.2924], ["C", "4e", 0.2364, 0.6405, 0.3507], ["C", "4e", 0.2628, 0.6779, 0.8795], ["C", "4e", 0.4345, 0.0104, 0.9027], ["C", "4e", 0.4647, 0.6288, 0.9669], ["N", "4e", 0.0912, 0.6703, 0.3008], ["N", "4e", 0.1196, 0.182, 0.7557], ["N", "4e", 0.1205, 0.6394, 0.8309], ["N", "4e", 0.2935, 0.529, 0.357], ["N", "4e", 0.3239, 0.7131, 0.392], ["N", "4e", 0.327, 0.1819, 0.3273], ["N", "4e", 0.3458, 0.5979, 0.9183], ["N", "4e", 0.4266, 0.1486, 0.4876], ["N", "4e", 0.4382, 0.5547, 0.5574]], "relaxed_in": "r²SCAN", "starting_structure": "a calculated one from the Materials Project"}, "ground_state": {"method": "r²SCAN", "program": "dft", "energy_above_hull_meV_per_atom": 0, "magnetic_order": "none"}, "notes_on_the_results": {"notes": ["Electrons, whose edge lies at the zone-boundary point k = (0.5, 0, 0): 9.01 mₑ at 2° from the normal to the bc plane, 30.3 at 2° from c and 60 along b, with a harmonic mean of 18.7. Their density-of-states mass, with all bands and valleys, is 9.23 mₑ. At the edge's own wavevector, the next band lies 0.03 eV higher. Among the states within 0.1 eV of the edge, that vertical distance falls to zero.", "Holes, whose edge lies at Γ: 6.41 mₑ along a, 170 normal to the ab plane and 370 along b, with a harmonic mean of 18.3. Their density-of-states mass, with all bands and valleys, is 11.0 mₑ. At the edge's own wavevector, the next band lies 0.02 eV lower. Among the states within 0.1 eV of the edge, that vertical distance falls to zero.", "The remaining notes are on the crystal's structure and ground state.", "Learned potentials relaxed some other structures of this formula and put them higher, and DFT didn't calculate them, so one may still be lower."], "on_the_method": {"known_error": "We have no test on bands as narrow as its electrons' and holes', whose masses depend strongly on the functional, and whose real carriers often hop as small polarons."}}, "run_times": {"this_property": ["r²SCAN single point with band energies, 5 runs (72 atoms, 10 k-points): from 19 s (bands at 20 k-points) to 4.0 min (bands at 320 k-points) on 16 vCPUs (AMD EPYC), summing to 9.9 min.", "BoltzTraP2, band interpolation and Boltzmann transport (72 atoms, 20 bands, 117 irreducible k-points): 4 s on 4 vCPUs (AMD EPYC).", "Together these used 2.6 vCPU-hours."]}}